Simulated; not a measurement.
{"formula": "Zr10MnBi5", "space_group": "I422", "property": "Bader charges", "method": {"name": "r²SCAN, with Bader's analysis of the density", "program": "our DFT code", "known_error": "In our tests on over 100 crystals, our DFT code's and VASP's mean charges of an element differed by 0.01 e in the median, and by about 0.3 e at most, in perchlorates, where our DFT code's match a calculation with all the electrons."}, "notes": ["Sites are numbered by element in the order of the structure's list, and are given only where an element's atoms differ by 0.05 e or more.", "A Bader charge is not an oxidation state: in a salt it's usually smaller, and in an alloy it also counts how the atoms share the space.", "Our own script averages the atoms' charges, and gives any maximum of the density on a bond between two like atoms of a non-metal or metalloid to those atoms.", "Electrons between the atoms, as in an electride, count as an atom's unless the density has a maximum there.", "The values leave out spin–orbit coupling.", "The remaining notes are on the crystal's structure and ground state.", "r²SCAN can give a metal moments that are too large, or that the real one lacks, and can choose the wrong order."], "structure": {"cell": {"a": 11.385, "c": 5.659}, "sites": [["Zr", "4c", 0, 0.5, 0], ["Zr", "16k", 0.076, 0.2181, 0.2391], ["Mn", "2a", 0, 0, 0], ["Bi", "2b", 0, 0, 0.5], ["Bi", "8j", 0.1644, 0.6644, 0.25]], "relaxed_in": "r²SCAN", "starting_structure": "a calculated one, made by putting other elements into a structure from the Materials Project or the Crystallography Open Database and relaxing it with the learned potential PET-OMat"}, "values": {"mean_charges_e": {"Zr": 0.88, "Mn": -0.97, "Bi": -1.56}, "charges_of_unlike_sites_e": {"Zr1": 0.76, "Zr2": 0.91}, "mean_basin_volumes_Å3": {"Zr": 18.9, "Mn": 20.5, "Bi": 31.4}}, "ground_state": {"method": "r²SCAN", "program": "our DFT code", "energy_above_hull_meV_per_atom": 0, "magnetic_order": "antiferromagnetic"}, "run_times": {"this_property": ["Our DFT code, r²SCAN single point with Bader charges (32 atoms, 160 k-points, spin-polarised): 5.7 min on 16 vCPUs (AMD EPYC)."]}}